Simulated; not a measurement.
{"formula": "Ca2CoO4", "space_group": "P2_1/c", "property": "magnetic ground state among collinear orders", "method": {"name": "r²SCAN+U (U = 2.3 eV on Co)", "program": "dft", "known_error": "On oxides and halides with a U in our tests, it told rightly whether a magnet has a net moment or is an antiferromagnet in 158 of 184, missed measured ordered moments by 0.3 μB on average, and gave an order to 10 of 11 that really have none. Its competing phases and elements may have used any of our builds. Put on one zero, their energies agreed within 0.13 meV per atom in nine of ten, but about one magnetic run in fifty ended in another state."}, "notes": ["The moments are spins alone, and a site's is that within a sphere whose radius is about 0.4 of its atom's shortest bond.", "A label such as O1 counts that element's sites, in the structure's order.", "In our tests on oxides, the gap in r²SCAN with a U missed measured ones by 0.5 eV on average, and was about as often too wide as too narrow."], "caution": "Some of these results are doubtful; see the notes after them.", "structure": {"cell": {"a": 5.667, "b": 6.899, "c": 10.365, "beta": 115.63}, "sites": [["Ca", "4e", 0.0041, -0.0021, 0.2992], ["Ca", "4e", 0.2835, 0.6467, 0.564], ["Co", "4e", 0.3597, 0.2185, 0.5832], ["O", "4e", 0.1344, 0.1547, 0.1351], ["O", "4e", 0.2603, 0.5246, 0.0522], ["O", "4e", 0.2932, 0.1562, 0.9187], ["O", "4e", 0.3026, 0.7403, 0.7928]], "relaxed_in": "r²SCAN+U (U = 2.3 eV on Co)", "starting_structure": "a guess, made by putting other elements into another crystal's structure, and relaxing or resizing it with learned potentials"}, "values": {"magnetic_order": "antiferromagnetic", "kind_of_order_is_decided_in_this_method": true, "net_moment_μB_per_formula_unit": 0.0, "site_moments_μB": {"Co": [2.94, -2.94], "O1": [0.32, -0.32], "O2": [0.41, -0.41], "O3": [0.36, -0.36], "O4": [0.34, -0.34]}, "list_of_orders": [{"order": "the ground state's order (spins opposed in none of the Co–Co pairs at 4.12 Å, all at 4.65 Å, all at 4.75 Å and none at 4.80 Å)", "energy_meV_per_magnetic_atom": -12.9}, {"order": "spins opposed in all of the Co–Co pairs at 4.12 Å, half at 4.65 Å, none at 4.75 Å and none at 4.80 Å", "energy_meV_per_magnetic_atom": -12.0}, {"order": "spins opposed in all of the Co–Co pairs at 4.12 Å, all at 4.65 Å, all at 4.75 Å and all at 4.80 Å", "energy_meV_per_magnetic_atom": -10.5}, {"order": "spins opposed in none of the Co–Co pairs at 4.12 Å, none at 4.65 Å, all at 4.75 Å and none at 4.80 Å", "energy_meV_per_magnetic_atom": -9.9}, {"order": "parallel spins", "energy_meV_per_magnetic_atom": 0}]}, "ground_state": {"method": "r²SCAN+U", "program": "dft", "energy_above_hull_meV_per_atom": 69}, "notes_on_the_results": {"notes": ["By their coarse meshes of k-points, the list's energies can be several meV off.", "Another structure of this formula, one built by analogy with a form of Ca₂MnO₄, in space group I4_1/acd, lies 19 meV per atom below the crystal.", "Spins are parallel out to 4.12 Å, and opposed in all of the Co–Co pairs at 4.65 Å and in all at 4.75 Å. The spins form alternating (102) layers, 2.9 Å apart.", "This is the lowest state found from 14 collinear starts. The list's distances and energies, per Co, are from rougher runs with fewer k-points, on the structure relaxed from parallel spins. With the two compared states relaxed and with the full k-points, this state lies 13.2 meV per Co below parallel spins. The list leaves out further states, from −9.5 up.", "By our own fit to the orders' energies, the couplings compete. So a non-collinear order, which this search leaves out, is likely to be lower."]}}